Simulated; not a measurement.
{"formula": "Mn2NiSi", "space_group": "I-4m2", "property": "relaxed structure and formation energy", "method": {"name": "r²SCAN", "program": "dft", "known_error": "On magnetic metals in our tests, it missed measured formation enthalpies by 0.08 eV per atom and volumes by 2% on average. Its competing phases and elements may have used any of our builds. Put on one zero, their energies agreed within 0.13 meV per atom in nine of ten, but about one magnetic run in fifty ended in another state."}, "notes": ["A learned potential took the relaxation's first steps, and DFT finished it. No distortion of lower symmetry was looked for, except any that an order of spins or orbitals brings, so the crystal may be unstable against one.", "The hull is built from a list of measured and predicted phases of these elements, in the same method. Most of those were relaxed by a learned potential and then loosely by DFT, which in a few left the potential's cell as it was.", "In our tests the cohesive energies of 22 transition metals missed by 0.4 eV per atom on average, and a compound carries its elements' errors in proportion.", "The states at the Fermi level are averaged over about 0.1 eV.", "A label such as Mn1 counts that element's sites, in the structure's order.", "The formation energy is relative to antiferromagnetic δ-Mn (lower in r²SCAN than its usual form), ferromagnetic fcc Ni and diamond Si.", "The relaxed crystal is itself among the listed phases, one from the Materials Project.", "r²SCAN can give a metal moments that are too large, or that the real one lacks, and can choose the wrong order.", "r²SCAN's large moments on Mn made several metals' volumes over 5% too large in our tests."], "values": {"formation_energy_eV_per_atom": -0.307, "energy_above_hull_meV_per_atom": 117, "cohesive_energy_eV_per_atom": 4.25, "band_gap_eV": 0.0, "states_at_fermi_level_per_eV_per_atom": 0.47, "unenhanced_sommerfeld_coefficient_mJ_per_K2_per_mol_of_atoms": 1.12, "density_g_per_cm3": 6.77, "volume_Å3_per_atom": 12.06, "magnetic_order": "ferrimagnetic", "kind_of_order_is_decided_in_this_method": true, "net_moment_μB_per_formula_unit": 0.32, "dimensions_of_bonding": 3, "is_polar": false, "nearest_neighbours_Å": {"Mn–Mn": 2.53, "Mn–Ni": 2.53, "Mn–Si": 2.53}, "neighbours": {"Mn1": "4 Mn at 2.53 Å, 4 Si at 2.53 Å and 4 Ni at 2.69 Å [cuboctahedron]", "Mn2": "4 Mn at 2.53 Å, 4 Ni at 2.53 Å and 4 Si at 2.69 Å [cuboctahedron]", "Ni": "8 Mn (4 at 2.53 and 4 at 2.69 Å) and 4 Si at 2.53 Å [cuboctahedron]", "Si": "8 Mn (4 at 2.53 and 4 at 2.69 Å) and 4 Ni at 2.53 Å [cuboctahedron]"}, "shortest_distances_of_other_pairs_Å": {"Ni–Ni": 3.8, "Si–Si": 3.8}, "lowest_mixture_of_other_formulas": [{"formula": "Mn3Ni2Si", "space_group": "Fd-3m", "share_of_atoms": 0.562, "formation_energy_eV_per_atom": -0.409, "structure_is_from": "the Materials Project"}, {"formula": "Mn5Si3", "space_group": "P6_3/mcm", "share_of_atoms": 0.25, "formation_energy_eV_per_atom": -0.378, "structure_is_from": "the Materials Project"}, {"formula": "MnNiSi", "space_group": "Pnma", "share_of_atoms": 0.188, "formation_energy_eV_per_atom": -0.529, "structure_is_from": "the Materials Project"}], "energy_above_that_mixture_meV_per_atom": 117}, "structure": {"cell": {"a": 3.805, "c": 6.662}, "sites": [["Mn", "2a", 0, 0, 0], ["Mn", "2c", 0, 0.5, 0.25], ["Ni", "2b", 0, 0, 0.5], ["Si", "2d", 0, 0.5, 0.75]], "relaxed_in": "r²SCAN", "before_relaxation": {"source": "a calculated one from the Alexandria database", "space_group": "I-4m2", "cell": {"a": 3.616, "c": 6.975}, "sites": [["Mn", "2a", 0, 0, 0], ["Mn", "2c", 0, 0.5, 0.25], ["Ni", "2b", 0, 0, 0.5], ["Si", "2d", 0, 0.5, 0.75]]}}, "notes_on_the_results": {"notes": ["Another structure of this formula, one from the Materials Project in space group F-43m, lies 7 meV per atom above the crystal."]}, "run_times": {"relaxation_and_ground_state": ["The learned potential PET-OMat, first guess at the structure, which DFT may not use (4 atoms): 10 s on 4 vCPUs (AMD EPYC).", "r²SCAN single point, 17 runs (spin-polarised): from 6 s (4 atoms, 10×10×10 k-mesh, light settings) to 25 s (16 atoms, 250 k-points, light settings) on 4 vCPUs, summing to 2.9 min.", "r²SCAN single point, 13 runs (spin-polarised): from 8 s (8 atoms, 500 k-points, light settings) to 32 s (8 atoms, 2,304 k-points) on 16 vCPUs, summing to 3.1 min.", "r²SCAN relaxation, 6 runs (4 atoms, 800 k-points, spin-polarised): from 10 s (2 steps) to 25 s (8 steps) on 4 vCPUs, summing to 91 s.", "r²SCAN relaxation, 6 runs (spin-polarised): from 16 s (16 atoms, 200 k-points, 6 steps) to 24 s (4 atoms, 4,608 k-points, 7 steps) on 16 vCPUs (AMD EPYC), summing to 1.9 min.", "r²SCAN single point with band energies (4 atoms, 4,608 k-points, bands at 392 k-points, spin-polarised): 21 s on 16 vCPUs (AMD EPYC).", "Together these used 1.7 vCPU-hours."]}}